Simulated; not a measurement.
{"formula": "Zr2ZnGa2", "space_group": "Fdd2", "property": "relaxed structure and formation energy", "method": {"name": "r²SCAN", "program": "dft", "known_error": "On alloys and other crystals with few anions or none in our tests, it missed measured formation enthalpies by 0.05 eV per atom and volumes by 1.5% on average. Its competing phases and elements may have used any of our builds. Put on one zero, their energies agreed within 0.13 meV per atom in nine of ten, but about one magnetic run in fifty ended in another state."}, "notes": ["A learned potential took the relaxation's first steps, and DFT finished it. No distortion of lower symmetry was looked for, except any that an order of spins or orbitals brings, so the crystal may be unstable against one.", "The hull is built from a list of measured and predicted phases of these elements, in the same method. Most of those were relaxed by a learned potential and then loosely by DFT, which in a few left the potential's cell as it was.", "In our tests the cohesive energies of 22 transition metals missed by 0.4 eV per atom on average, and a compound carries its elements' errors in proportion.", "The states at the Fermi level are averaged over about 0.1 eV.", "The formation energy is relative to ω-Zr (lower in r²SCAN than its usual form), hcp Zn and α-Ga."], "values": {"formation_energy_eV_per_atom": -0.594, "energy_above_hull_meV_per_atom": 33, "cohesive_energy_eV_per_atom": 4.3, "band_gap_eV": 0.0, "states_at_fermi_level_per_eV_per_atom": 0.61, "unenhanced_sommerfeld_coefficient_mJ_per_K2_per_mol_of_atoms": 1.45, "density_g_per_cm3": 7.2, "volume_Å3_per_atom": 17.86, "magnetic_order": "none", "dimensions_of_bonding": 3, "is_polar": true, "nearest_neighbours_Å": {"Zn–Ga": 2.51, "Zr–Ga": 2.84}, "neighbours": {"Zr": "6 Ga at 2.84 to 2.97 Å, 3 Zn (1 at 2.87, 1 at 2.98 and 1 at 3.23 Å) and 5 Zr (2 at 3.41, 2 at 3.42 and 1 at 3.55 Å)", "Zn": "4 Ga (2 at 2.51 and 2 at 2.59 Å) and 6 Zr (2 at 2.87, 2 at 2.98 and 2 at 3.23 Å)", "Ga": "2 Zn at 2.51 and 2.59 Å, 2 Ga at 2.74 Å and 6 Zr at 2.84 to 2.97 Å"}, "lowest_mixture_of_other_formulas": [{"formula": "ZrZnGa", "space_group": "Pnma", "share_of_atoms": 0.6, "formation_energy_eV_per_atom": -0.561, "structure_is_by_analogy": true}, {"formula": "ZrGa", "space_group": "I4_1/amd", "share_of_atoms": 0.4, "formation_energy_eV_per_atom": -0.724, "structure_is_from": "the Materials Project"}], "energy_above_that_mixture_meV_per_atom": 33}, "structure": {"cell": {"a": 9.479, "b": 13.804, "c": 5.461}, "sites": [["Zr", "16b", 0.0781, 0.1986, 0], ["Zn", "8a", 0, 0, 0.1626], ["Ga", "16b", 0.0732, 0.1195, 0.505]], "relaxed_in": "r²SCAN", "before_relaxation": {"source": "a calculated one, made by putting other elements into a structure from the Materials Project or the Crystallography Open Database and relaxing it with the learned potential PET-OMat", "space_group": "Fdd2", "cell": {"a": 9.504, "b": 13.867, "c": 5.509}, "sites": [["Zr", "16b", 0.0743, 0.1985, 0], ["Zn", "8a", 0, 0, 0.156], ["Ga", "16b", 0.0722, 0.1185, 0.5086]]}}, "notes_on_the_results": {"notes": ["Another structure of this formula, one from Alexandria in space group C2/m, lies 11 meV per atom below the crystal. That structure has a formation energy of −0.605 eV per atom and 18.0 Å³ per atom, and is listed with 10 atoms in its primitive cell. On its own mesh of k-points, that structure's gap is zero in r²SCAN.", "No lower state came from starting with parallel or opposed spins."]}, "run_times": {"relaxation_and_ground_state": ["r²SCAN single point, 11 runs: from 18 s (10 atoms, 75 k-points, spin-polarised) to 47 s (20 atoms, 120 k-points, spin-polarised, light settings) on 4 vCPUs, summing to 5.5 min.", "r²SCAN relaxation (10 atoms, 240 k-points, 5 steps): 29 s on 4 vCPUs (Intel Xeon 6975P-C).", "r²SCAN single point with band energies (10 atoms, 240 k-points, bands at 195 k-points): 40 s on 4 vCPUs (Intel Xeon 6975P-C).", "Together these used 27 vCPU-minutes."]}}